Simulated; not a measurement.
{"formula": "NiIrCu", "space_group": "Cmcm", "property": "electric field gradients and quadrupole couplings", "method": {"name": "r²SCAN", "program": "our DFT code", "known_error": "These runs use our DFT code's usual PAW data, as the ground state did."}, "notes": ["The gradients are for atoms at rest. Vzz is the tensor's principal value of largest size. A coupling is the size of eQVzz/h, for the isotope's tabulated quadrupole moment Q (Stone, IAEA, INDC(NDS)-0833, 2021).", "Spin–orbit coupling is left out, which can move the gradients at and beside Ir. In our tests it moved some heavy elements' by next to nothing, and Bi's in Bi₂Se₃ by over half.", "The gradients are those of the magnetic state, whose order, uneven filling of the orbitals or slight distortion can give a site a gradient or an asymmetry that the structure's symmetry forbids. Where it makes a site's atoms differ, the largest is given. An NQR line leaves out the hyperfine field of that order, which would split it."], "caution": "Some of these results are doubtful; see the notes after them.", "structure": {"cell": {"a": 2.645, "b": 13.124, "c": 4.218}, "sites": [["Ni", "4c", 0, 0.1098, 0.25], ["Ir", "4c", 0, 0.4399, 0.25], ["Cu", "4c", 0, 0.7706, 0.25]], "relaxed_in": "r²SCAN", "starting_structure": "a calculated one from the Alexandria database"}, "values": {"sites": {"Ni": {"Vzz_1e21_V_per_m2": -2.13, "asymmetry": 0.54, "isotope": "61Ni", "quadrupole_coupling_size_MHz": 8.33, "highest_NQR_line_MHz": 4.36}, "Ir": {"Vzz_1e21_V_per_m2": 1.31, "asymmetry": 0.58, "Vzz_axis": "along b", "isotope": "191Ir", "quadrupole_coupling_size_MHz": 25.8, "highest_NQR_line_MHz": 13.6}, "Cu": {"Vzz_1e21_V_per_m2": 1.07, "asymmetry": 0.26, "isotope": "63Cu", "quadrupole_coupling_size_MHz": 5.68, "highest_NQR_line_MHz": 2.87}}}, "ground_state": {"method": "r²SCAN", "program": "our DFT code", "energy_above_hull_meV_per_atom": 95, "magnetic_order": "antiferromagnetic", "kind_of_order_is_decided_in_this_method": false}, "notes_on_the_results": {"notes": ["By Löwdin's projections in our DFT code, Ir's d orbitals hold 8.01 electrons, and dxy + dx²−y² − (dxz + dyz)/2 − dz² is −0.11, with z along the axis of Vzz. These counts move charge from anions to cations, so they compare only between sites with like neighbours, and to about 0.03 electron. A positive imbalance makes Vzz more positive, but uneven p orbitals, which aren't counted, often outweigh it.", "The gradient at Ir is less sure than the known error says.", "The gradient at Ni is less sure than the known error says. In our repeats of gradients over 0.3 × 10²¹ V/m² that passed our other checks, our DFT code's and VASP's sizes differed by over a quarter at 17 of 48 sites of Ni, against 4% of the sites of most other elements.", "At Ni and Cu, a coarser mesh of k-points may change the gradient by up to a quarter, or by 0.04 × 10²¹ V/m² where it is small.", "The remaining notes are on the crystal's structure and ground state.", "The magnetic order is undecided, since the lowest states are too close to rank with confidence. DFT often gives a metal weak moments that the real one lacks, so this one's may not be real."]}, "run_times": {"this_property": ["Our DFT code, r²SCAN single point with electric field gradients (12 atoms, 1,280 k-points, spin-polarised): 48 s on 16 vCPUs (Intel Xeon).", "Our DFT code, r²SCAN single point with electric field gradients on a coarser k-mesh as a check (12 atoms, 624 k-points, spin-polarised): 55 s on 16 vCPUs (Intel Xeon).", "Our DFT code, r²SCAN single point (12 atoms, 630 k-points, spin-polarised): 61 s on 16 vCPUs (Intel Xeon).", "Together these used 44 vCPU-minutes."]}}